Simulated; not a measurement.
{"formula": "Cd2ZnS3", "space_group": "Imm2", "property": "Seebeck coefficient against doping and temperature", "of": {"carriers": "holes"}, "method": {"name": "Boltzmann equation at a constant relaxation time, on HSE06's bands with spin–orbit coupling, as our own script fitted them to its levels and r²SCAN's", "program": "The DFT code and BoltzTraP2 26.3.1"}, "notes": ["BoltzTraP2 interpolated the bands from 266 k-points that symmetry leaves distinct, and misses further points near the edges by about 1 meV.", "Each mass is that of one parabolic band with as many holes and the same conductivity or Seebeck coefficient.", "The values without an axis are for grains of all orientations side by side.", "While one sign of carrier conducts, the coefficient depends on how the relaxation time changes with energy, and not on its length. The second set of values has scattering in proportion to the density of states, which in doped crystals missed measurements by more, nearly always falling short, and sometimes had the wrong sign.", "Doping only moves the Fermi level in the static crystal's bands, which is crude at 10²¹ per cm³. Phonon drag and polarons are left out, and whether the crystal can be so doped or so heated isn't calculated.", "The remaining notes are on the crystal's structure and ground state.", "The gap in r²SCAN is typically 20 to 30% too narrow, by our tests."], "caution": "Some of these results are doubtful; see the notes after them.", "structure": {"cell": {"a": 4.013, "b": 12.119, "c": 5.743}, "sites": [["Cd", "4d", 0, 0.3368, 0], ["Zn", "2a", 0, 0, 0.0013], ["S", "2b", 0, 0.5, 0.7219], ["S", "4d", 0, 0.1578, 0.7689]], "relaxed_in": "r²SCAN", "starting_structure": "a calculated one from the Alexandria database"}, "values": {"net_doping_per_cm3": [1e+18, 1e+19, 1e+20, 1e+21], "seebeck_coefficient_microvolt_per_K": {"300 K": [526, 334, 176, 68], "600 K": [666, 469, 281, 122], "900 K": [733, 535, 340, 162]}, "seebeck_coefficient_with_scattering_by_density_of_states_microvolt_per_K": {"300 K": [414, 225, 85, 41], "600 K": [556, 360, 185, 78], "900 K": [640, 442, 254, 109]}, "seebeck_coefficient_by_axis_microvolt_per_K": {"a": {"300 K": [495, 303, 150, 67], "600 K": [642, 445, 261, 119], "900 K": [719, 521, 328, 159]}, "b": {"300 K": [598, 402, 216, 72], "600 K": [699, 501, 305, 127], "900 K": [751, 553, 355, 168]}, "c": {"300 K": [549, 356, 190, 67], "600 K": [676, 479, 287, 122], "900 K": [736, 538, 342, 160]}}, "conductivity_over_relaxation_time_1e18_per_ohm_m_s": {"300 K": [0.036, 0.35, 3.2, 30], "600 K": [0.032, 0.31, 3.1, 30], "900 K": [0.03, 0.3, 3.0, 29]}, "conductivity_over_relaxation_time_by_axis_1e18_per_ohm_m_s": {"a": {"300 K": [0.061, 0.58, 4.6, 34], "600 K": [0.042, 0.42, 3.9, 34], "900 K": [0.037, 0.37, 3.6, 33]}, "b": {"300 K": [0.016, 0.17, 2.0, 26], "600 K": [0.022, 0.22, 2.3, 25], "900 K": [0.024, 0.24, 2.4, 25]}, "c": {"300 K": [0.03, 0.3, 3.0, 31], "600 K": [0.03, 0.3, 3.0, 30], "900 K": [0.03, 0.3, 3.0, 29]}}, "fermi_level_below_the_valence_band_top_eV": {"300 K": [-0.08, -0.02, 0.05, 0.2], "600 K": [-0.24, -0.12, 0.0, 0.19], "900 K": [-0.43, -0.25, -0.07, 0.16]}, "conductivity_mass_in_electron_masses": {"300 K": [0.79, 0.8, 0.88, 0.93], "600 K": [0.89, 0.9, 0.91, 0.95], "900 K": [0.93, 0.93, 0.94, 0.97]}, "seebeck_mass_in_electron_masses": {"300 K": [1.3, 1.3, 1.7, 2.3], "600 K": [1.9, 1.9, 2.0, 2.3], "900 K": [2.1, 2.1, 2.2, 2.3]}, "highest_power_factor_over_relaxation_time_1e10_W_per_m_K2_s": {"300 K": 15, "600 K": 44, "900 K": 76}, "doping_at_that_power_factor_per_cm3": {"300 K": 6e+20, "600 K": 1e+21, "900 K": 1e+21}, "seebeck_coefficient_at_that_power_factor_microvolt_per_K": {"300 K": 89, "600 K": 122, "900 K": 162}, "with_a_coefficient_of_at_least_100_microvolt_per_K": {"highest_power_factor_over_relaxation_time_1e10_W_per_m_K2_s": {"300 K": 14}, "doping_at_that_power_factor_per_cm3": {"300 K": 5e+20}, "seebeck_coefficient_at_that_power_factor_microvolt_per_K": {"300 K": 101}}, "gap_of_these_bands_eV": 2.35}, "ground_state": {"method": "r²SCAN", "program": "dft", "energy_above_hull_meV_per_atom": 12, "magnetic_order": "none"}, "notes_on_the_results": {"notes": ["The bands are r²SCAN's, corrected by a fit to HSE06's own levels at 52 k-points. Near the edges the fit misses a point that is left out of it by about 2 meV, on average.", "The bands have a gap of 2.35 eV, against a gap of 1.76 eV in r²SCAN with spin–orbit coupling.", "Within 0.3 eV of their top, the valence bands have maxima at Γ (one valley), at Γ (one valley, 0.05 eV lower) and at Γ (one valley, 0.11 eV lower).", "The highest power factor is sought among the dopings of 10¹⁷ to 10²¹ per cm³ that give the coefficient the carriers' own sign, and leave the Fermi level within 0.5 eV of the gap. At 600 and 900 K it is still rising at one of those limits. At 300 K its coefficient is under 100 μV/K in size, so the carriers' own conduction of heat would leave a poor thermoelectric."], "on_the_method": {"known_error": "In our only tests with gaps over 1 eV in r²SCAN, on three oxides and TiCoSb, whose gaps reach 2.2 eV, it fell short of all 14 measured coefficients, typically by a third."}}, "run_times": {"this_property": ["r²SCAN+SOC single point with band energies, 3 runs (6 atoms, 64 k-points): from 12 s (bands at 116 k-points) to 23 s (bands at 119 k-points) on 16 vCPUs (AMD EPYC), summing to 50 s.", "r²SCAN+SOC single point with band energies, 3 runs (6 atoms, 64 k-points): from 21 s to 28 s (both of those: bands at 12 k-points) on 4 vCPUs (AMD EPYC), summing to 74 s.", "Gaussian-process model of a hybrid's correction to the bands, 3 runs: 1 to 2 s each on 4 vCPUs (AMD EPYC), summing to 5 s.", "HSE06+SOC single point with band energies, 2 runs (6 atoms, 48 k-points, light settings): 98 s (bands at 16 k-points) and 2.3 min (bands at 21 k-points) on 16 vCPUs (AMD EPYC).", "BoltzTraP2, band interpolation and Boltzmann transport (6 atoms, 10 bands, 266 irreducible k-points): 12 s on 4 vCPUs (AMD EPYC).", "BoltzTraP2, band interpolation and search for valleys (6 atoms, 10 bands, 266 irreducible k-points): 10 s on 4 vCPUs (AMD EPYC).", "Together these used 82 vCPU-minutes."]}}